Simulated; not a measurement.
{"formula": "InSiTe", "space_group": "R-3m", "property": "point defect", "of": {"defect": "N on Te's site"}, "method": {"name": "HSE06 supercell at one k-point, with the atoms held where r²SCAN+rVV10 left them after a search in PBEsol, and corrected for its size", "program": "VASP 6.6.1, with our DFT code for the band gap and the permittivities, and pydefect 0.10.1 for the correction"}, "notes": ["Charges from +1 to −1 were calculated, in a supercell of 48 atoms whose images lie 10.9 Å apart. There, at one mean-value k-point, away from Γ, VASP relaxed ten defect structures with PBEsol, and then, with r²SCAN+rVV10, the best at each charge that the defect held. A relaxation stops, often at its first step in the second functional, once it is predicted to gain under 4 meV more in the first or 8 meV in the second, and that gain is counted. One that runs out of steps may have up to 50 meV left. The size correction (after Kumagai and Oba) uses a static permittivity of 9.0 to 12.2 by axis.", "Only the nearest neighbours are listed, so longer bonds may be left out.", "The remaining notes are on the crystal's structure and ground state.", "Without spin–orbit coupling, a narrow gap in r²SCAN+rVV10 of a compound of Sb, Te, Hg or Tl can be too wide as well as too narrow.", "With spin–orbit coupling a gap in r²SCAN+rVV10 is usually too narrow, so it needn't be nearer the real one than the gap without."], "caution": "Some of these results are doubtful; see the notes after them.", "structure": {"cell": {"a": 4.104, "c": 36.788}, "sites": [["In", "6c", 0, 0, 0.2463], ["Si", "6c", 0, 0, 0.1761], ["Te", "6c", 0, 0, 0.3799]], "relaxed_in": "r²SCAN+rVV10", "starting_structure": "a guess, made by putting other elements into a structure that a learned potential had relaxed, and scaling its cell"}, "values": {"host_band_gap_eV": 0.9, "stable_charges": [0, -1], "transition_levels": [{"charges": "0/-1", "above_valence_band_eV": null, "below_conduction_band_eV": null}]}, "ground_state": {"method": "r²SCAN+rVV10", "program": "our DFT code", "energy_above_hull_meV_per_atom": 100, "magnetic_order": "none"}, "notes_on_the_results": {"notes": ["VASP then ran HSE06 on two of the defect's structures and on the perfect cell, with the atoms held. Those are the states that were stable in r²SCAN or might become so, and the hybrid hasn't tested any other charge. The valence-band top is the perfect cell's highest level, moved by r²SCAN's step from its k-point to the true top, and the gap of 0.9 eV is HSE06's by our DFT code. These values leave out spin–orbit coupling, which narrows the ground state's gap by 0.11 eV.", "A carrier is widely spread in the hybrid. In so small a cell its exchange with itself and the size correction then make its level too deep, so that isn't settled. In our tests such acceptors came out 0.15 to 0.35 eV deeper than measured.", "As the Fermi level rises through the gap, the defect's charge goes from 0 to −1. (0/−1) isn't settled, and came out 0.08 eV above the valence-band top and 0.82 eV below the conduction-band bottom. No positive state was found to be stable in the gap.", "Counting from the valence-band top, the study from r²SCAN+rVV10's energies, in the same gap, has (0/−1) shallow, about 0.029 eV from the valence-band top by a hydrogen-like model.", "At a charge of −1, it has 3 In at 2.12 Å, where Te had 3 In at 2.80 Å, and lies 0.8 Å off the site. At a charge of 0, with one unpaired electron and 62% of the atoms' spin on one N, it has 3 In at 2.12 Å, where Te had 3 In at 2.80 Å, and lies 1.0 Å off the site.", "At a charge of 0 a carrier has a wide orbital, which in so small a cell gains up to 0.09 eV too much by exchange with itself, so it may be bound that much less.", "The remaining notes are on the crystal's structure and ground state.", "The crystal's relaxation moved far from the starting structure."], "on_the_method": {"known_error": "Only two deep acceptors' levels were checked, which were 0.06 and 0.13 eV deeper than measured."}}, "run_times": {"this_property": ["Our DFT code, r²SCAN single point, 2 runs (6 atoms): 5 s (256 k-points) and 7 s (64 k-points) on 4 vCPUs (AMD EPYC).", "Our DFT code, r²SCAN single point with band energies, 2 runs (6 atoms, 128 k-points): 5 s (bands at 3 k-points) and 8 s (bands at 89 k-points) on 4 vCPUs (AMD EPYC).", "Our DFT code, HSE06 single point with band energies (6 atoms, 100 k-points, bands at 1 k-point): 41 s on 16 vCPUs (AMD EPYC).", "Our DFT code, r²SCAN single point with band energies (6 atoms, 98 k-points, bands at 4 k-points): 6 s on 4 vCPUs (AMD EPYC).", "Our DFT code, r²SCAN DFPT Γ-point phonons, permittivity and Born charges with their ground state (6 atoms, 256 k-points, further k-points of its own for the field's response): 70 s on 16 vCPUs (AMD EPYC).", "pydefect, finite-size charge corrections, 10 runs: 2 to 4 s each on 4 vCPUs (AMD EPYC), summing to 29 s.", "Its runs, timed or not, include those on the perfect crystal, and the semilocal search for the defect's structures."]}}